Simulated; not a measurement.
{"formula": "Ba4InSn3", "space_group": "Pmm2", "property": "plasma frequency and Fermi velocity", "method": {"name": "r²SCAN", "program": "The DFT code and BoltzTraP2 26.3.1", "known_error": "In our tests on 28 metals, its plasma frequencies missed the measured ones by 13% in the median and were mostly too high, most of all in the magnets Fe and FeSn, at 1.7 and 2.6 times the measured."}, "notes": ["BoltzTraP2 interpolated the bands from 294 irreducible k-points. The sums over the Fermi surface are at 300 K, without spin–orbit coupling. The plasma frequency is Drude's, unscreened. All electrons are taken to have one mean free path λ, which isn't calculated. Correlations that make electrons heavier are left out."], "caution": "Some of these results are doubtful; see the notes after them.", "values": {"plasma_frequency_eV": 1.75, "rms_fermi_velocity_1e5_m_per_s": 3.48, "resistivity_times_mean_free_path_1e-16_ohm_m2": 63.3, "lowest_plasma_frequency_eV": 0.3, "highest_plasma_frequency_eV": 2.21, "resistivity_times_mean_free_path_along_best_axis_1e-16_ohm_m2": 40.2, "resistivity_times_mean_free_path_along_worst_axis_1e-16_ohm_m2": null}, "structure": {"cell": {"a": 4.762, "b": 5.31, "c": 12.83}, "sites": [["Ba", "1a", 0, 0, 0], ["Ba", "1b", 0, 0.5, 0.4952], ["Ba", "1c", 0.5, 0, 0.2698], ["Ba", "1d", 0.5, 0.5, 0.7707], ["In", "1a", 0, 0, 0.7033], ["Sn", "1b", 0, 0.5, 0.2046], ["Sn", "1c", 0.5, 0, 0.5618], ["Sn", "1d", 0.5, 0.5, 0.0635]], "relaxed_in": "r²SCAN", "starting_structure": "a calculated one, made by putting other elements into a structure from the Materials Project or the Crystallography Open Database and relaxing it with the learned potential PET-OMat"}, "ground_state": {"method": "r²SCAN", "program": "dft", "energy_above_hull_meV_per_atom": 10, "magnetic_order": "none"}, "notes_on_the_results": {"notes": ["The plasma frequency is 2.21 eV along b, 2.04 along a and 0.30 along c, with a root mean square of 1.75. On their own k-mesh, these sums have 0.39 states per eV and atom at the Fermi level.", "The resistivity times λ is 40.2 × 10⁻¹⁶ Ω m² along b, 45.7 along a and 1800 along c, with a harmonic mean of 63.3. A product of over 999 isn't given as a value, since it is only rough, and the k-mesh's noise can make it far too low."]}, "run_times": {"this_property": ["r²SCAN single point with band energies (8 atoms, 128 k-points, bands at 54 k-points): 33 s on 4 vCPUs (AMD EPYC).", "r²SCAN single point with band energies, 4 runs (8 atoms, 128 k-points): from 14 s (bands at 125 k-points) to 29 s (bands at 320 k-points) on 16 vCPUs (AMD EPYC), summing to 86 s.", "BoltzTraP2, band interpolation and Boltzmann transport, 3 runs (8 atoms): from 3 s (5 bands, 54 irreducible k-points) to 4 s (6 bands, 125 irreducible k-points) on 4 vCPUs (AMD EPYC), summing to 10 s.", "Together these used 26 vCPU-minutes."]}}